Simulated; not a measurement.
{"formula": "CaLaRh2Ga4", "space_group": "Amm2", "property": "relaxed structure and formation energy", "method": {"name": "r²SCAN", "program": "dft", "known_error": "On alloys and other crystals with few anions or none in our tests, it missed measured formation enthalpies by 0.05 eV per atom and volumes by 1.5% on average. Its competing phases and elements may have used any of our builds. Put on one zero, their energies agreed within 0.13 meV per atom in nine of ten, but about one magnetic run in fifty ended in another state."}, "notes": ["A learned potential took the relaxation's first steps, and DFT finished it. No distortion of lower symmetry was looked for, except any that an order of spins or orbitals brings, so the crystal may be unstable against one.", "The hull is built from a list of measured and predicted phases of these elements, in the same method. Most of those were relaxed by a learned potential and then loosely by DFT, which in a few left the potential's cell as it was.", "In our tests the cohesive energies of 22 transition metals missed by 0.4 eV per atom on average, and a compound carries its elements' errors in proportion.", "The states at the Fermi level are averaged over about 0.1 eV.", "A label such as Rh1 counts that element's sites, in the structure's order.", "Our list of phases has no other structure of this formula, so none was compared."], "values": {"formation_energy_eV_per_atom": -0.758, "energy_above_hull_meV_per_atom": 37, "cohesive_energy_eV_per_atom": 4.29, "band_gap_eV": 0.0, "states_at_fermi_level_per_eV_per_atom": 0.45, "unenhanced_sommerfeld_coefficient_mJ_per_K2_per_mol_of_atoms": 1.05, "density_g_per_cm3": 7.05, "volume_Å3_per_atom": 19.55, "magnetic_order": "none", "dimensions_of_bonding": 3, "is_polar": true, "nearest_neighbours_Å": {"Rh–Ga": 2.53, "La–Rh": 2.75, "Ca–Rh": 2.83}, "neighbours": {"Ca": "3 Rh (1 at 2.83 and 2 at 3.10 Å) and 10 Ga (2 at 3.17, 4 at 3.18 and 4 at 3.38 Å)", "La": "3 Rh (1 at 2.75 and 2 at 3.16 Å) and 10 Ga (2 at 3.23, 4 at 3.25 and 4 at 3.41 Å)", "Rh1": "6 Ga (2 at 2.53 and 4 at 2.57 Å) and 3 Ca (1 at 2.83 and 2 at 3.10 Å)", "Rh2": "6 Ga (4 at 2.61 and 2 at 2.64 Å) and 3 La (1 at 2.75 and 2 at 3.16 Å)", "Ga1": "3 Rh (2 at 2.57 and 1 at 2.64 Å), 3 Ga (1 at 2.76 and 2 at 2.90 Å), 3 Ca (1 at 3.17 and 2 at 3.38 Å) and 2 La at 3.25 Å [1 more Ga at 3.36 Å]", "Ga2": "3 Rh (1 at 2.53 and 2 at 2.61 Å), 3 Ga (2 at 2.90 and 1 at 2.95 Å), 2 Ca at 3.18 Å and 3 La (1 at 3.23 and 2 at 3.41 Å) [1 more Ga at 3.36 Å]"}, "shortest_distances_of_other_pairs_Å": {"Ca–La": 3.86}, "lowest_mixture_of_other_formulas": [{"formula": "La2Rh3Ga5", "space_group": "Ibam", "share_of_atoms": 0.625, "formation_energy_eV_per_atom": -0.862, "structure_is_from": "Alexandria"}, {"formula": "Ca2RhGa3", "space_group": "P6_3/mmc", "share_of_atoms": 0.375, "formation_energy_eV_per_atom": -0.681, "structure_is_from": "Alexandria"}], "energy_above_that_mixture_meV_per_atom": 37}, "structure": {"cell": {"a": 7.296, "b": 4.186, "c": 10.24}, "sites": [["Ca", "2a", 0, 0, 0], ["La", "2b", 0.5, 0, 0.1221], ["Rh", "2a", 0, 0, 0.2761], ["Rh", "2b", 0.5, 0, 0.8534], ["Ga", "4c", 0.1892, 0, 0.7218], ["Ga", "4c", 0.2978, 0, 0.4027]], "relaxed_in": "r²SCAN", "before_relaxation": {"source": "a calculated one from the Open Quantum Materials Database", "space_group": "Amm2", "cell": {"a": 7.346, "b": 4.217, "c": 10.189}, "sites": [["Ca", "2a", 0, 0, 0], ["La", "2b", 0.5, 0, 0.1306], ["Rh", "2a", 0, 0, 0.2792], ["Rh", "2b", 0.5, 0, 0.8567], ["Ga", "4c", 0.1898, 0, 0.7194], ["Ga", "4c", 0.2966, 0, 0.4132]]}}, "notes_on_the_results": {"notes": ["The formation energy is relative to fcc Ca, double hcp La, fcc Rh and α-Ga.", "No lower state came from starting with parallel or opposed spins."]}, "run_times": {"relaxation_and_ground_state": ["The learned potential PET-MAD, first guess at the structure, which DFT may not use (8 atoms): 13 s on 4 vCPUs (AMD EPYC).", "r²SCAN single point, 8 runs (8 atoms): from 14 s (240 k-points, light settings) to 22 s (240 k-points, spin-polarised, light settings) on 4 vCPUs (AMD EPYC), summing to 2.5 min.", "r²SCAN single point, 4 runs (16 atoms, spin-polarised, light settings): from 12 s (120 k-points) to 18 s (150 k-points) on 16 vCPUs (AMD EPYC), summing to 60 s.", "r²SCAN relaxation, 2 runs (8 atoms): 9 s (240 k-points, 6 steps) and 23 s (576 k-points, 7 steps) on 16 vCPUs (AMD EPYC).", "r²SCAN single point with band energies (8 atoms, 288 k-points, bands at 244 k-points): 16 s on 16 vCPUs (AMD EPYC).", "Together these used 40 vCPU-minutes."]}}